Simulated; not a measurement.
{"formula": "K2HgSnI4", "space_group": "C2/m", "property": "relaxed structure and formation energy", "method": {"name": "r²SCAN+rVV10", "program": "our DFT code"}, "notes": ["A learned potential took the relaxation's first steps, and DFT finished it. No distortion of lower symmetry was looked for, except any that an order of spins or orbitals brings, so the crystal may be unstable against one.", "The values with spin–orbit coupling rest on a further run, with no atom moved. All the others leave it out. In our tests on six compounds, our DFT code and VASP differed by 0.01 eV per atom on average in the coupling's effect on the formation energy.", "The hull is built from a list of measured and predicted phases of these elements, in the same method. Most of those were relaxed by a learned potential and then loosely by DFT, which in a few left the potential's cell as it was.", "A label such as I1 counts that element's sites, in the structure's order.", "Our list of phases has no other structure of this formula, so none was compared.", "The gap of a halide in r²SCAN+rVV10 is typically 25 to 35% too narrow, by our tests.", "With spin–orbit coupling a gap in r²SCAN+rVV10 is usually too narrow, so it needn't be nearer the real one than the gap without."], "structure": {"cell": {"a": 14.613, "b": 4.741, "c": 9.698, "beta": 109.48}, "sites": [["K", "4i", 0.3043, 0, 0.7935], ["Hg", "2a", 0, 0, 0], ["Sn", "2d", 0, 0.5, 0.5], ["I", "4i", 0.1249, 0, 0.4271], ["I", "4i", 0.36, 0, 0.1745]], "relaxed_in": "r²SCAN+rVV10", "before_relaxation": {"source": "a calculated one from the Alexandria database", "space_group": "C2/m", "cell": {"a": 15.406, "b": 4.824, "c": 9.834, "beta": 109.61}, "sites": [["K", "4i", 0.2954, 0, 0.7878], ["Hg", "2a", 0, 0, 0], ["Sn", "2d", 0, 0.5, 0.5], ["I", "4i", 0.1199, 0, 0.4267], ["I", "4i", 0.3598, 0, 0.1785]]}}, "values": {"formation_energy_eV_per_atom": -0.981, "energy_above_hull_meV_per_atom": 66, "cohesive_energy_eV_per_atom": 2.46, "band_gap_eV": 2.21, "gap_is_direct": false, "least_direct_gap_eV": 2.34, "density_g_per_cm3": 4.75, "volume_Å3_per_atom": 39.59, "magnetic_order": "none", "formation_energy_with_spin_orbit_eV_per_atom": -0.956, "band_gap_with_spin_orbit_eV": 2.07, "least_direct_gap_with_spin_orbit_eV": 2.15, "dimensions_of_bonding": 3, "is_polar": false, "nearest_neighbours_Å": {"Sn–I": 3.14, "K–I": 3.46, "K–Hg": 3.74}, "neighbours": {"K": "6 I at 3.46 to 3.65 Å and 2 Hg at 3.74 Å", "Hg": "4 K at 3.74 Å", "Sn": "6 I (2 at 3.14 and 4 at 3.21 Å) [SnI₆ octahedron, angles 85 to 95°]", "I1": "2 Sn at 3.21 Å (95° apart) and 3 K (2 at 3.57 and 1 at 3.65 Å)", "I2": "1 Sn at 3.14 Å and 3 K (2 at 3.46 and 1 at 3.51 Å)"}, "lowest_mixture_of_other_formulas": [{"formula": "KSnI3", "space_group": "Pnma", "share_of_atoms": 0.625, "formation_energy_eV_per_atom": -0.997, "structure_is_from": "the Materials Project"}, {"formula": "KI", "space_group": "Fm-3m", "share_of_atoms": 0.25, "formation_energy_eV_per_atom": -1.693, "structure_is_from": "the Materials Project"}, {"formula": "Hg", "share_of_atoms": 0.125}], "energy_above_that_mixture_meV_per_atom": 66}, "notes_on_the_results": {"notes": ["Through its 6 I, Sn shares edges with 2 Sn. That count leaves out K and Hg.", "The formation energy is relative to bcc K, solid Hg, grey Sn and solid I₂.", "No moments survive from a start with parallel spins.", "The band gap is indirect, from a point near k = (0, 0.27, 0.48) to the zone-boundary point k = (1, 0, 0). The least direct gap lies at the zone-boundary point k = (1, 0, 0). Here k is in the reciprocal axes of the conventional cell."], "on_the_method": {"known_error": "On compounds with a large volume per atom in our tests, it missed measured formation enthalpies by 0.06 eV per atom and volumes by 1.7% on average. Its competing phases and elements may have used any of our builds. Put on one zero, their energies agreed within 0.13 meV per atom in nine of ten, but about one magnetic run in fifty ended in another state."}}, "run_times": {"relaxation_and_ground_state": ["The learned potential PET-MAD, first guess at the structure, which DFT may not use (8 atoms): 13 s on 4 vCPUs (AMD EPYC).", "Our DFT code, r²SCAN+rVV10 single point, 2 runs (8 atoms): 6 s (24 k-points) and 18 s (36 k-points, spin-polarised) on 4 vCPUs (Intel Xeon).", "Our DFT code, r²SCAN+rVV10 relaxation, 2 runs (8 atoms): 4 s (120 k-points, 2 steps) and 6 s (36 k-points, 7 steps) on 16 vCPUs (AMD EPYC).", "Our DFT code, r²SCAN+rVV10 single point with band energies (8 atoms, 36 k-points, bands at 86 k-points): 11 s on 16 vCPUs (Intel Xeon).", "Our DFT code, r²SCAN+rVV10 single point with band energies, 2 runs (8 atoms, 36 k-points): 16 s (bands at 15 k-points) and 22 s (bands at 20 k-points) on 4 vCPUs (Intel Xeon).", "Our DFT code, r²SCAN+rVV10+SOC single point with band energies, 2 runs (8 atoms, 24 k-points): 13 s (with a search for the band edges over many further k-points) and 14 s (bands at 11 k-points) on 16 vCPUs (Intel Xeon).", "Together these used 18 vCPU-minutes."]}}